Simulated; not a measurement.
{"what": "The least recoil energy that knocks H off a surface, as in sputtering and in the ion step of plasma atomic layer etching", "surface": "Si(100)-(2×1), with one OH and one H on each dimer, and every OH on the same side of the row", "kick": "It's given to the H atom, along the outward normal.", "series": "Other records change the material, its ending, the modifier, its coverage, the kicked atoms or the angle.", "method": "Born–Oppenheimer molecular dynamics in plane-wave PAW DFT, with r²SCAN in VASP, a cutoff of 400 eV and no dipole correction. It has a shifted 2×2 mesh, Gaussian smearing of 0.08 eV, whose free energy it follows, and the PAW files H, O and Si.", "search": "The kicked atoms are given one common velocity, and the rest start still, at 0 K. Velocity Verlet moves them on VASP's forces, with no thermostat and a time step that keeps each move under about 0.1 Å. As bonds stretch, the electrons are solved again from spin-polarised starts, and a lower state is taken. A trial near the threshold then goes back to about where that state became the lower. The energy that it still gains is added to the outward motion of the kicked atoms and their ligands. A trial ends once the leading atom has turned back, or has come clear, with whatever it carries, by 2.5 Å more than the covalent radii's sum and at least 4 Å, or by 0.8 Å less once it's over the whole slab and pulled by under 0.2 eV/Å. One that does neither in 1.6 ps or 700 steps, or that nears the slab's next image, counts as not leaving. One that is clear counts as leaving if it has energy to spare. That is its kinetic energy along the normal, less the binding that remains and the numerical drift of the total energy, of which a hot molecule, or one with atoms that weren't kicked, is charged only its rise's share. The binding comes from the slab and the fragment calculated apart, each neutral and as it stands. Kicks are tried until one that takes it off and one that doesn't lie within 6%. That assumes that a stronger kick never does less, which can fail where the atom runs into others or can take them with it. Where that seemed likely, a weaker kick was tried too.", "limits": "This is one site and one direction, and counts only the first flight. What leaves is taken to be neutral, and the electrons stay in their lowest state that was found. Their total spin is free to change, which a real flight may be too quick for, and would then cost more. There are no vibrations, which would spread the threshold, and no spin–orbit coupling, which would lower it for a heavy open-shell atom. It isn't the ion energy at which sputtering begins, since an ion passes on only part of its energy, and that has to be turned outwards.", "check_against_measurements": "Three thresholds in r²SCAN were checked against electron-beam damage. A threshold's largest part is the energy to free an atom, which was checked by 24 elements' cohesive energies, without zero-point or spin–orbit terms. In r²SCAN those are a mean of 0.36 eV (6%) off, and the differences between elements 0.51 eV (25%), of which 94% have the right sign. The three thresholds meet the marks that were set beforehand, but those differences miss theirs, of 20%, so a comparison between elemental solids is rough. Its bonds to other elements weren't checked.", "slab": "H₂₄O₄Si₅₆, over 118 Å². The slab was cut from the bulk crystal, with 7 atomic layers and an H-capped back. The lowest 2 layers and their H are held. The best arrangements from annealing with the learned potential PET-MAD-S were at most 0.01 eV lower in DFT. Its lattice is r²SCAN+rVV10's, from our DFT code. Its free atoms were relaxed in r²SCAN in VASP, to a largest force of 0.03 eV/Å.", "threshold_in_r²SCAN": {"eV": 5.34, "between_eV": [5.196, 5.482], "found": "as the middle of those two kicks, to within 2.7%", "the_H_leaves_just_above_it_as": "H", "ratio_to_the_frozen_removal_energy": 1.16}, "the_kicked_atoms": {"about": "In r²SCAN, before the kick. Bonds are judged by distance, up to 1.25 times the covalent radii's sum, but none is counted between a compound's cations, and only one for an H on a non-metal. Bader's charges scatter by about 0.1 e between like atoms, and divide a bond between the host's own atoms unreliably.", "kicked_mass_Da": 1.0, "depth_of_the_H_under_the_highest_atom_Å": 0.0, "bonds_to_the_rest_Å": {"H–O": [0.96]}, "Bader_charges_e": {"the_kicked_H": 0.63, "mean_of_the_atoms_that_hold_it": {"O": -1.44}}, "the_slab's_gap_on_these_k_points_eV": 1.58}, "frozen_removal_energy": {"about": "The energy to take the kicked atoms far away with every atom frozen, theirs and the slab's, as single points on the r²SCAN structure. The slab and the free atoms are each neutral, and each the lowest that a few starting spins led to. The other methods start from r²SCAN's electronic states, and only rVV10 has long-range dispersion. Nothing relaxes, so it's more than a desorption energy.", "eV": {"r²SCAN": 4.58, "r²SCAN+rVV10": 4.61, "PBEsol": 4.51, "RPBE": 4.21, "HSE06": 4.79}, "the_methods": "agree that it costs energy", "spread_eV": 0.58, "spread_%_of_r²SCAN's": 12.6, "moments_in_r²SCAN_μB": {"free H": 1, "the slab that is left": 0.92}}, "trials_in_r²SCAN": [{"kick_eV": 5.196, "outcome": "the H turned back", "after_fs": 16, "steps_calculated": 33, "highest_rise_Å": 1.43, "gained_by_changes_of_spin_state_eV": 0.03, "drift_of_the_total_energy_%_of_the_kick": 0.6}, {"kick_eV": 5.482, "outcome": "H leaves", "after_fs": 31, "steps_calculated": 56, "highest_rise_Å": 2.9, "kinetic_energy_along_the_normal_eV": 0.18, "binding_that_remains_eV": 0.01, "spare_eV": 0.15, "gained_by_changes_of_spin_state_eV": 0.01, "drift_of_the_total_energy_%_of_the_kick": 0.3}, {"kick_eV": 6.719, "outcome": "H leaves", "after_fs": 13, "steps_calculated": 39, "highest_rise_Å": 2.75, "kinetic_energy_along_the_normal_eV": 1.66, "binding_that_remains_eV": 0.02, "spare_eV": 1.62, "gained_by_changes_of_spin_state_eV": 0.03, "drift_of_the_total_energy_%_of_the_kick": 0.3}], "the_slowest_flight_that_left": {"about": "In r²SCAN, after the kick of 5.482 eV. The rise, the kinetic energy and the pull are along the normal, for the centre of mass of the kicked atoms with any ligands that hung on them, less any that have broken away. Their moment is that within the PAW spheres, which hold only part of it.", "columns": ["fs", "rise_Å", "kinetic_energy_eV", "the_cell's_potential_energy_eV", "pull_back_eV_per_Å", "moment_μB"], "rows": [[1.75, 0.53, 3.74, 1.64, 5.24, 0.0], [4.09, 1.02, 1.3, 3.66, 3.57, 0.17], [8.78, 1.53, 0.32, 4.52, 0.72, 0.32], [16.12, 2.02, 0.21, 4.48, 0.04, 0.38], [24.48, 2.53, 0.19, 4.54, 0.03, 0.38]], "hardest_pull_eV_per_Å": 5.36, "at_a_rise_of_Å": 0.62, "as_H_comes_clear": {"angle_from_the_normal_deg": 60, "kinetic_energy_of_its_sideways_motion_eV": 0.53, "kinetic_energy_of_the_slab_eV": 0.28, "largest_move_of_an_atom_of_the_slab_Å": 0.24}}, "least_energy_of_a_particle_that_could_give_the_kick": {"about": "By the kinematics of one elastic head-on collision, from the r²SCAN threshold. They hold only for one direct hit from behind the atom, as by an electron that has crossed a thin foil, and aren't thresholds for a plasma's ions.", "an_ion_eV": {"He": 8.31, "Ne": 29.5, "Ar": 55.6, "Kr": 114.0, "Xe": 177.0}, "an_electron_keV": 2.45}, "tests_of_the_method": {"The frozen removal energy in r²SCAN on a Γ-centred 3×3 mesh": {"eV": 4.59, "difference_eV": 0.01, "difference_%": 0.1}}, "structure": {"about": "In Å, with atoms counted from 0.", "cell": [[10.872, 0.0, 0.0], [0.0, 10.872, 0.0], [0.0, 0.0, 25.0]], "symbols": ["Si", "Si", "Si", "Si", "Si", "Si", "Si", "Si", "Si", "Si", "Si", "Si", "Si", "Si", "Si", "Si", "Si", "Si", "Si", "Si", "Si", "Si", "Si", "Si", "Si", "Si", "Si", "Si", "Si", "Si", "Si", "Si", "Si", "Si", "Si", "Si", "Si", "Si", "Si", "Si", "Si", "Si", "Si", "Si", "Si", "Si", "Si", "Si", "Si", "Si", "Si", "Si", "Si", "Si", "Si", "Si", "H", "H", "H", "H", "H", "H", "H", "H", "H", "H", "H", "H", "H", "H", "H", "H", "O", "H", "O", "H", "H", "H", "H", "H", "O", "H", "O", "H"], "positions": [[5.436, 5.436, 2.928], [8.154, 8.154, 2.928], [5.436, 0.0, 2.928], [8.154, 2.718, 2.928], [0.0, 5.436, 2.928], [2.718, 8.154, 2.928], [0.0, 0.0, 2.928], [2.718, 2.718, 2.928], [9.513, 6.795, 4.287], [1.359, 9.513, 4.287], [9.513, 1.359, 4.287], [1.359, 4.077, 4.287], [4.077, 6.795, 4.287], [6.795, 9.513, 4.287], [4.077, 1.359, 4.287], [6.795, 4.077, 4.287], [8.175, 5.414, 5.643], [0.021, 8.132, 5.643], [8.131, 0.022, 5.643], [10.85, 2.74, 5.643], [2.696, 5.458, 5.643], [5.414, 8.176, 5.643], [2.739, 10.85, 5.643], [5.457, 2.697, 5.643], [1.36, 6.796, 7.08], [4.077, 9.513, 7.08], [1.357, 1.358, 6.922], [4.076, 4.077, 6.923], [6.793, 6.794, 6.922], [9.512, 9.512, 6.922], [6.795, 1.36, 7.08], [9.513, 4.077, 7.08], [0.004, 5.433, 8.478], [2.722, 8.152, 8.48], [0.008, 10.861, 8.244], [2.728, 2.705, 8.24], [5.444, 5.426, 8.244], [8.164, 8.141, 8.239], [5.44, 10.869, 8.478], [8.158, 2.716, 8.48], [4.148, 6.715, 9.726], [6.867, 9.43, 9.715], [4.014, 1.424, 9.732], [6.73, 4.144, 9.733], [9.449, 6.86, 9.732], [1.294, 9.579, 9.734], [9.584, 1.279, 9.725], [1.432, 3.995, 9.716], [3.212, 4.921, 10.944], [5.936, 7.643, 10.945], [2.218, 0.503, 10.943], [4.936, 3.22, 10.942], [7.655, 5.938, 10.943], [10.37, 8.656, 10.942], [8.646, 10.357, 10.943], [0.499, 2.209, 10.945], [4.63, 4.63, 2.006], [6.242, 6.242, 2.006], [7.348, 7.348, 2.006], [8.959, 8.959, 2.006], [4.632, 10.068, 2.0], [6.239, 0.804, 2.0], [7.35, 1.914, 2.0], [8.957, 3.522, 2.0], [0.804, 6.239, 2.0], [10.068, 4.632, 2.0], [3.522, 8.957, 2.0], [1.914, 7.35, 2.0], [0.806, 0.806, 2.006], [10.066, 10.066, 2.006], [1.912, 1.912, 2.006], [3.524, 3.524, 2.006], [2.675, 5.298, 12.476], [3.212, 5.922, 12.981], [5.418, 8.042, 12.477], [5.959, 8.68, 12.959], [2.583, 0.138, 12.344], [5.298, 2.855, 12.344], [8.021, 5.572, 12.343], [10.731, 8.29, 12.344], [8.107, 10.734, 12.474], [8.642, 0.486, 12.98], [10.852, 2.609, 12.477], [0.522, 3.246, 12.96]], "held_atoms": [0, 1, 2, 3, 4, 5, 6, 7, 8, 9, 10, 11, 12, 13, 14, 15, 56, 57, 58, 59, 60, 61, 62, 63, 64, 65, 66, 67, 68, 69, 70, 71], "kicked_atoms": [73], "direction_of_the_kick": [0, 0, 1], "moves_of_over_0.2_Å_by_the_end_of_the_trial_at_5.482_eV": {"Si 48": [0.02, 0.06, 0.24], "H 73": [-1.31, -2.59, 2.9]}}, "run_times": ["r²SCAN relaxation in VASP (84 atoms): 361 s on 32 vCPUs (AMD EPYC).", "single point in VASP (r²SCAN), 6 runs (83 to 84 atoms): 71 to 490 s each on 32 vCPUs (AMD EPYC, Intel Xeon).", "single points of a free atom or molecule in VASP, in several spin states (r²SCAN) (1 atoms): 19 s on 16 vCPUs (Intel Xeon).", "a leg of a r²SCAN trajectory in VASP, 4 runs (84 atoms): 2,741 to 4,423 s each on 32 vCPUs (AMD EPYC, Intel Xeon).", "single points in VASP (r²SCAN, r²SCAN+rVV10, PBEsol, RPBE), 2 runs (83 to 84 atoms): 154 to 698 s each on 32 vCPUs (AMD EPYC, Intel Xeon).", "single points of a free atom or molecule in VASP, in several spin states (r²SCAN, r²SCAN+rVV10, PBEsol, RPBE) (1 atoms): 44 s on 16 vCPUs (Intel Xeon).", "r²SCAN single point in VASP, with Bader's charges by critic2 (84 atoms): 94 s on 32 vCPUs (AMD EPYC).", "single points in VASP (r²SCAN, HSE06), 2 runs (83 to 84 atoms): 772 to 1,407 s each on 32 vCPUs (AMD EPYC, Intel Xeon).", "single points of a free atom or molecule in VASP, in several spin states (r²SCAN, HSE06) (1 atoms): 64 s on 16 vCPUs (AMD EPYC)."]}